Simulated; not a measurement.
{"formula": "Sr2PdAu3Bi4", "space_group": "P-4m2", "property": "plasma frequency and Fermi velocity", "method": {"name": "r²SCAN+rVV10", "program": "The DFT code and BoltzTraP2 26.3.1", "known_error": "In our tests on 28 metals, its plasma frequencies missed the measured ones by 13% in the median and were mostly too high, most of all in the magnets Fe and FeSn, at 1.7 and 2.6 times the measured."}, "notes": ["BoltzTraP2 interpolated the bands from 495 irreducible k-points. The sums over the Fermi surface are at 300 K, without spin–orbit coupling. The plasma frequency is Drude's, unscreened. All electrons are taken to have one mean free path λ, which isn't calculated. Correlations that make electrons heavier are left out."], "values": {"plasma_frequency_eV": 3.47, "rms_fermi_velocity_1e5_m_per_s": 6.14, "resistivity_times_mean_free_path_1e-16_ohm_m2": 27.6, "lowest_plasma_frequency_eV": 2.37, "highest_plasma_frequency_eV": 3.9, "resistivity_times_mean_free_path_along_best_axis_1e-16_ohm_m2": 22.8, "resistivity_times_mean_free_path_along_worst_axis_1e-16_ohm_m2": 47.2}, "structure": {"cell": {"a": 4.807, "c": 11.72}, "sites": [["Sr", "2g", 0, 0.5, 0.23], ["Pd", "1a", 0, 0, 0], ["Au", "1b", 0.5, 0.5, 0], ["Au", "2g", 0, 0.5, 0.644], ["Bi", "1c", 0.5, 0.5, 0.5], ["Bi", "1d", 0, 0, 0.5], ["Bi", "2g", 0, 0.5, 0.8766]], "relaxed_in": "r²SCAN+rVV10", "starting_structure": "a calculated one from the Alexandria database"}, "ground_state": {"method": "r²SCAN+rVV10", "program": "dft", "energy_above_hull_meV_per_atom": 80, "magnetic_order": "none"}, "notes_on_the_results": {"notes": ["The plasma frequency is 3.90 eV in the ab plane and 2.37 along c, with a root mean square of 3.47. On their own k-mesh, these sums have 0.33 states per eV and atom at the Fermi level.", "The resistivity times λ is 22.8 × 10⁻¹⁶ Ω m² in the ab plane and 47.2 along c, with a harmonic mean of 27.6."]}, "run_times": {"this_property": ["r²SCAN+rVV10 single point with band energies, 7 runs (10 atoms, 192 k-points): from 16 s (bands at 40 k-points) to 70 s (bands at 320 k-points) on 16 vCPUs, summing to 4.5 min.", "BoltzTraP2, band interpolation and Boltzmann transport, 4 runs (10 atoms): from 6 s (5 bands, 40 irreducible k-points) to 10 s (6 bands, 495 irreducible k-points) on 4 vCPUs (Intel Xeon), summing to 29 s.", "Together these used 73 vCPU-minutes."]}}